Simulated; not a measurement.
{"formula": "Mg2TiO4", "space_group": "Imma", "property": "Bader charges", "method": {"name": "r²SCAN, with Bader's analysis of the density", "program": "our DFT code", "known_error": "In our tests on over 100 crystals, our DFT code's and VASP's mean charges of an element differed by 0.01 e in the median, and by about 0.3 e at most, in perchlorates, where our DFT code's match a calculation with all the electrons."}, "notes": ["Sites are numbered by element in the order of the structure's list, and are given only where an element's atoms differ by 0.05 e or more.", "A Bader charge is not an oxidation state: in a salt it's usually smaller, and in an alloy it also counts how the atoms share the space.", "Our own script averages the atoms' charges, and gives any maximum of the density on a bond between two like atoms of a non-metal or metalloid to those atoms.", "The remaining notes are on the crystal's structure and ground state.", "In a wide-gap oxide of Ti, V, Nb, Ta, Mo or W, the gap in r²SCAN is typically 0 to 15% below the measured edge of absorption, by our tests."], "caution": "The crystal's structure or ground state is in some doubt; see the notes after the results.", "values": {"mean_charges_e": {"Mg": 1.75, "Ti": 2.34, "O": -1.46}, "charges_of_unlike_sites_e": {"O1": -1.5, "O2": -1.42}, "mean_basin_volumes_Å3": {"Mg": 4.9, "Ti": 6.8, "O": 14.6}}, "structure": {"cell": {"a": 5.932, "b": 5.97, "c": 8.461}, "sites": [["Mg", "4c", 0.25, 0.25, 0.25], ["Mg", "4e", 0, 0.25, 0.636], ["Ti", "4a", 0, 0, 0], ["O", "8h", 0, 0.0147, 0.2272], ["O", "8i", 0.2247, 0.25, 0.0021]], "relaxed_in": "r²SCAN", "starting_structure": "a calculated one from the Materials Project"}, "ground_state": {"method": "r²SCAN", "program": "our DFT code", "energy_above_hull_meV_per_atom": 26, "magnetic_order": "none"}, "notes_on_the_results": {"notes": ["The remaining notes are on the crystal's structure and ground state.", "Another structure of this formula, one from the Materials Project in space group P4_122, lies 21 meV per atom below the crystal."]}, "run_times": {"this_property": ["Our DFT code, r²SCAN single point with Bader charges (14 atoms, 300 k-points): 17 s on 4 vCPUs (AMD EPYC)."]}}